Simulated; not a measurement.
{"material": "ZnO with Al on 4.17% of the cation sites and compensating vacancies on 2.08% of the cation sites, stress-free", "wanted": "its permittivity, stiffness and piezoelectric constants", "series": ["ZnO with 2 X on cation sites and 1 cation vacancy, in a cell of 48 formula units, stress-free: the element X changes", "ZnO with 2n Al on cation sites and n cation vacancies, in a cell of 48 formula units, stress-free: the number n changes"], "method": "Plane-wave PAW DFT in our DFT code, at 0 K, in a neutral periodic cell of 48 formula units, Zn45Al2O48, with a smooth cutoff centred at 570 eV (510 in HSE06). Structures were searched with the learned potential PET-MAD, and relaxed on the forces of r²SCAN+rVV10. The cations are in one fixed quasi-random arrangement. Vacancies and guest anions are on the lowest sites that a search of the stress-free phase found. The cell's a and c are relaxed, and it keeps its hexagonal shape. Values in r²SCAN, PBEsol, LDA and HSE06 are each relaxed again in that functional, on its own lattice. Gaps are between the last filled and the first empty level on four k-points that include Γ, after a search for lower electronic states. Optical permittivities and Born charges are by perturbation theory, on k-points that our DFT code refines. The ions' harmonic response, the stiffness and the Berry phases are by finite differences on a shifted 2×2×2 k-mesh, and in HSE06 on those four points.", "definitions": "Permittivities are relative and at fixed strain, stiffnesses are at fixed field, and piezoelectric constants are the proper ones. All are those of one domain, with no part from moving walls, hopping defects or a change of phase. Axis 3 is c, from a cation to the anion that it bonds along c, and the tensors are averaged about it. d33f = e33/C33 and e31f = e31 − e33·C13/C33 are a clamped film's, kt² = e33²/(e33² + ε₀·ε33·C33), and the sound speed is the longitudinal one at open circuit. The effective polar frequency is that at which one vibration with all the Born charges' strength would give the ions' part of the permittivity. The shifts are means along axis 3, for a field or a strain along it, and linearity is tested only there. Coordinations are Hoppe's effective ones.", "known_errors": ["Mean errors of r²SCAN+rVV10 against measurements at room temperature, with marks that were set beforehand: undoped wurtzites' stiffness, 5% on 15 values (mark 10%); undoped wurtzites' piezoelectric constants, 17% on 6 values (mark 20%); undoped wurtzites' static permittivity, 8% on 5 values (mark 15%); d33 in wurtzite alloys other than AlScN, 57% on 4 values (mark 30%), which misses; their gain in d33, 37% on 6 changes with doping (mark 50%); wurtzites' optical permittivity, 12% on 11 values (mark 10%) and 37% on 5 changes with doping (mark 50%), which misses.", "For ZnO and its alloys alone, the sizes were off by these amounts: static permittivity +12 to +18% (2 values); constants e +9 to +43% (3 values); constants d +71 to +122% (2 values); stiffness −19 to +14% (5 values); optical permittivity +13 to +20% (7 values).", "Most alloys' measured values are films' or resonators', and laboratories differ by up to about half, so that error may not all be the method's. Strained films, GaN's piezoelectric constants and hosts other than AlN, GaN and ZnO weren't checked against measurements.", "Against denser k-meshes, in three alloys, the semilocal permittivities, stiffnesses and e33 moved by 0.2% at most, and the shears' e by under 2%.", "In 8 polar cells VASP, along our DFT code's patterns of shifts, differed on average by 12.6% in the ions' part of ε33, 1.2% in e33 and 0.3% in C33.", "In 12 nitride alloys, the standard deviation between two or three quasi-random arrangements was 0 to 8% in e33, 1 to 12% in d33f and 0 to 5% in ε33."], "doubts": ["Some of these results are doubtful; see the notes after them."], "phases": {"wurtzite": {"static_permittivity_33": {"r²SCAN+rVV10": 9.42, "r²SCAN": 9.53, "PBEsol": 10.6, "LDA": 9.92, "HSE06": 8.99}, "static_permittivity_11": {"r²SCAN+rVV10": 8.67, "r²SCAN": 8.75, "PBEsol": 9.84, "LDA": 9.24, "HSE06": 8.14}, "optical_permittivity_33": {"r²SCAN+rVV10": 4.28, "r²SCAN": 4.24, "PBEsol": 5.04, "LDA": 4.86, "HSE06": 3.69}, "optical_permittivity_11": {"r²SCAN+rVV10": 4.22, "r²SCAN": 4.17, "PBEsol": 5.0, "LDA": 4.82, "HSE06": 3.63}, "e33_C_per_m2": {"r²SCAN+rVV10": 1.36, "r²SCAN": 1.29, "PBEsol": 1.28, "LDA": 1.35, "HSE06": 1.18}, "e31_C_per_m2": {"r²SCAN+rVV10": -0.62, "r²SCAN": -0.59, "PBEsol": -0.59, "LDA": -0.63, "HSE06": -0.52}, "e15_C_per_m2": {"r²SCAN+rVV10": -0.52, "r²SCAN": -0.49, "PBEsol": -0.49, "LDA": -0.52, "HSE06": -0.43}, "d33_pm_per_V": {"r²SCAN+rVV10": 13.0, "r²SCAN": 11.9, "PBEsol": 12.1, "LDA": 12.1, "HSE06": 10.2}, "d31_pm_per_V": {"r²SCAN+rVV10": -6.3, "r²SCAN": -5.7, "PBEsol": -5.9, "LDA": -5.9, "HSE06": -4.8}, "d15_pm_per_V": {"r²SCAN+rVV10": -14.3, "r²SCAN": -12.9, "PBEsol": -13.5, "LDA": -13.9, "HSE06": -10.1}, "d33f_pm_per_V": {"r²SCAN+rVV10": 6.5, "r²SCAN": 6.17, "PBEsol": 6.27, "LDA": 6.06, "HSE06": 5.7}, "e31f_C_per_m2": {"r²SCAN+rVV10": -1.33, "r²SCAN": -1.23, "PBEsol": -1.23, "LDA": -1.32, "HSE06": -1.08}, "thickness_coupling_kt2_percent": {"r²SCAN+rVV10": 9.6, "r²SCAN": 8.6, "PBEsol": 7.8, "LDA": 8.5, "HSE06": 7.8}, "C33_GPa": {"r²SCAN+rVV10": 209, "r²SCAN": 209, "PBEsol": 203, "LDA": 223, "HSE06": 208}, "C11_GPa": {"r²SCAN+rVV10": 202, "r²SCAN": 201, "PBEsol": 193, "LDA": 210, "HSE06": 204}, "C12_GPa": {"r²SCAN+rVV10": 125, "r²SCAN": 120, "PBEsol": 115, "LDA": 129, "HSE06": 113}, "C13_GPa": {"r²SCAN+rVV10": 109, "r²SCAN": 105, "PBEsol": 101, "LDA": 114, "HSE06": 97}, "C44_GPa": {"r²SCAN+rVV10": 36, "r²SCAN": 38, "PBEsol": 36, "LDA": 37, "HSE06": 42}, "sound_speed_along_c_km_per_s": {"r²SCAN+rVV10": 6.43, "r²SCAN": 6.41, "PBEsol": 6.29, "LDA": 6.49, "HSE06": 6.4}, "gap_eV": {"r²SCAN+rVV10": 1.02, "r²SCAN": 1.05, "PBEsol": 0.52, "LDA": 0.62, "HSE06": 2.24}, "lattice_constants_A": {"r²SCAN+rVV10": [3.218, 5.18], "r²SCAN": [3.228, 5.196], "PBEsol": [3.222, 5.197], "LDA": [3.181, 5.137], "HSE06": [3.242, 5.206]}, "what_explains_them_in_r²SCAN+rVV10": {"c_over_a": 1.61, "mean_u": 0.3804, "least_and_most_buckling_of_a_column_A": [0.45, 0.74], "volume_per_cation_site_A3": 23.22, "density_g_per_cm3": 5.607, "by_element": {"Zn": {"coordination": 4.0, "bond_A": 1.965, "bader_charge_e": 1.29, "born_charge_11_33_e": [2.07, 2.13], "shift_against_O_pm_per_MV_per_cm": 0.32, "shift_against_O_pm_per_percent_of_strain": 1.38}, "Al": {"coordination": 4.0, "bond_A": 1.778, "bader_charge_e": 2.56, "born_charge_11_33_e": [2.61, 2.76], "shift_against_O_pm_per_MV_per_cm": 0.19, "shift_against_O_pm_per_percent_of_strain": 1.33}, "O": {"coordination": 3.9, "bond_A": 1.952, "bader_charge_e": -1.32, "born_charge_11_33_e": [-2.05, -2.11]}}, "vacancies'_and_guest_anions'_sites": [{"what": "cation vacancy", "bonded_sites": ["O", "O", "O", "O"], "nearest_dopant_A": 3.2}], "effective_polar_frequency_11_33_per_cm": [401, 383], "ions'_part_of_the_permittivity_33": {"linear": 5.13, "between fields of ±1 MV/cm": 5.13}, "with_the_ions_clamped": {"e33_C_per_m2": -0.65, "C33_GPa": 316}, "ions'_part_of_e33_C_per_m2": {"linear": 2.01, "between strains of ±0.5%": 2.01}}}}, "changes": {"from": "ZnO, stress-free", "the wurtzite phase's static permittivity along c": {"r²SCAN+rVV10": -0.1, "r²SCAN": -0.12, "PBEsol": -0.26, "LDA": -0.19, "HSE06": -0.05, "methods_agree_on_the_sign": "too close to tell"}, "the wurtzite phase's e33, in C/m²": {"r²SCAN+rVV10": 0.03, "r²SCAN": 0.03, "PBEsol": 0.03, "LDA": 0.03, "HSE06": 0.02, "methods_agree_on_the_sign": "yes"}, "the wurtzite phase's d33 with its plane clamped, in pm/V": {"r²SCAN+rVV10": 0.55, "r²SCAN": 0.46, "PBEsol": 0.52, "LDA": 0.55, "HSE06": 0.4, "methods_agree_on_the_sign": "yes"}, "the wurtzite phase's thickness coupling kt², in %": {"r²SCAN+rVV10": 1.0, "r²SCAN": 0.8, "PBEsol": 0.9, "LDA": 1.0, "HSE06": 0.7, "methods_agree_on_the_sign": "yes"}, "the wurtzite phase's C33, in GPa": {"r²SCAN+rVV10": -14, "r²SCAN": -12, "PBEsol": -14, "LDA": -16, "HSE06": -11, "methods_agree_on_the_sign": "yes"}}, "r²SCAN+rVV10_structure_of_the_wurtzite_phase": {"cell_A": [[9.653, 0.0, 0.0], [0.0, 11.146, 0.0], [0.0, 0.0, 10.36]], "fractional_positions": {"Zn": "0.0001 0.9983 0.0032; 0.1686 0.2477 0.0033; 0.9989 0.1628 0.2469; 0.1674 0.4158 0.2504; 0.9982 0.9997 0.4988; 0.1657 0.2481 0.4994; 0.9991 0.1663 0.7520; 0.1669 0.4158 0.7514; 0.0011 0.4990 0.0005; 0.1678 0.7523 0.0003; 0.0005 0.6666 0.2502; 0.1734 0.9181 0.2497; 0.0023 0.5007 0.5020; 0.1684 0.7511 0.5008; 0.0001 0.6680 0.7522; 0.1654 0.9180 0.7506; 0.3381 0.9981 0.0061; 0.5001 0.2490 0.0009; 0.3379 0.1622 0.2480; 0.4992 0.4199 0.2492; 0.5005 0.2495 0.4990; 0.3330 0.1675 0.7505; 0.5004 0.4167 0.7518; 0.3333 0.5019 0.0006; 0.5008 0.7560 0.0059; 0.3362 0.6705 0.2476; 0.3331 0.5011 0.5016; 0.4983 0.7544 0.4914; 0.3352 0.6679 0.7513; 0.5001 0.9163 0.7404; 0.6619 0.9983 0.0025; 0.8316 0.2481 0.0008; 0.6645 0.1618 0.2475; 0.8365 0.4153 0.2517; 0.6632 0.9997 0.4921; 0.8338 0.2502 0.4995; 0.6668 0.1661 0.7485; 0.8330 0.4173 0.7513; 0.6669 0.5016 0.0014; 0.8323 0.7506 0.9999; 0.8253 0.9160 0.2482; 0.6658 0.4998 0.5000; 0.8326 0.7492 0.5003; 0.6647 0.6676 0.7516; 0.8315 0.9172 0.7498", "Al": "0.3343 0.0001 0.5000; 0.6656 0.6653 0.2487", "O": "0.9991 0.9936 0.1936; 0.1674 0.2492 0.1936; 0.9998 0.1657 0.4383; 0.1679 0.4148 0.4414; 0.9991 0.0000 0.6883; 0.1658 0.2495 0.6892; 0.0003 0.1658 0.9420; 0.1676 0.4153 0.9412; 0.0008 0.5007 0.1908; 0.1654 0.7503 0.1916; 0.0012 0.6685 0.4404; 0.1803 0.9243 0.4473; 0.0005 0.5011 0.6918; 0.1671 0.7509 0.6902; 0.0000 0.6672 0.9428; 0.1677 0.9180 0.9379; 0.3269 0.0035 0.1879; 0.5005 0.2544 0.1916; 0.3333 0.1530 0.4462; 0.4991 0.4165 0.4396; 0.3287 0.0027 0.6745; 0.4991 0.2507 0.6886; 0.3344 0.1658 0.9380; 0.5013 0.4176 0.9423; 0.3319 0.5006 0.1904; 0.5140 0.7266 0.1894; 0.3324 0.6666 0.4385; 0.4861 0.9241 0.4636; 0.3334 0.5003 0.6914; 0.5007 0.7478 0.6835; 0.3347 0.6689 0.9411; 0.4986 0.9160 0.9297; 0.6746 0.0037 0.1845; 0.8334 0.2519 0.1906; 0.6670 0.1685 0.4389; 0.8343 0.4190 0.4415; 0.6678 0.0009 0.6859; 0.8340 0.2512 0.6897; 0.6656 0.1668 0.9375; 0.8324 0.4170 0.9419; 0.6712 0.5112 0.1973; 0.8196 0.7396 0.1954; 0.6659 0.6668 0.4227; 0.8330 0.9146 0.4394; 0.6665 0.5011 0.6884; 0.8323 0.7489 0.6885; 0.6664 0.6672 0.9402; 0.8336 0.9154 0.9394"}}, "notes_on_the_results": {"doubts": ["In PBEsol the wurtzite phase's gap is under 0.6 eV, where a functional's error in the gap can weigh heavily on the responses."]}, "run_times": ["one phase's search with PET-MAD, and its r²SCAN+rVV10 relaxations in our DFT code, 2 runs (95 atoms): 368 to 477 s each on 8 vCPUs (AMD EPYC, Intel Xeon).", "r²SCAN+rVV10 relaxations and responses to fields and strains, for 1 phase, in our DFT code (95 atoms): 3,094 s on 16 vCPUs (AMD EPYC).", "the phases relaxed again in r²SCAN, in our DFT code, with steps from PET-MAD (95 atoms): 42 s on 8 vCPUs (AMD EPYC).", "r²SCAN relaxations and responses to fields and strains, for 1 phase, in our DFT code (95 atoms): 2,796 s on 16 vCPUs (AMD EPYC).", "the phases relaxed again in PBEsol, in our DFT code, with steps from PET-MAD (95 atoms): 46 s on 8 vCPUs (AMD EPYC).", "PBEsol relaxations and responses to fields and strains, for 1 phase, in our DFT code (95 atoms): 2,413 s on 16 vCPUs (AMD EPYC).", "the phases relaxed again in LDA, in our DFT code, with steps from PET-MAD (95 atoms): 39 s on 8 vCPUs (AMD EPYC).", "LDA relaxations and responses to fields and strains, for 1 phase, in our DFT code (95 atoms): 2,324 s on 16 vCPUs (AMD EPYC).", "HSE06 relaxations and responses to fields and strains, for 1 phase, in our DFT code (95 atoms): 212 s on one H100."]}